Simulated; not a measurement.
{"formula": "Pt2AuS4", "space_group": "P2/m", "property": "lattice thermal conductivity", "of": {"temperature_K": 300}, "method": {"name": "the phonons' Boltzmann equation with three-phonon, four-phonon and isotope scattering, and wave-like tunnelling between branches, on forces from r²SCAN", "program": "The DFT code, phono3py 4.13 and FourPhonon 1.3, with our own scripts for the force constants", "known_error": "In our test of r²SCAN near 300 K on 7 crystals with such strongly damped phonons, it was typically a factor of 1.4 from the measured value, and mostly too low."}, "notes": ["The crystal is taken as perfectly ordered, and any mixing of its elements on one kind of site, as in a solid solution, would usually lower the conductivity, and greatly if their masses differ widely.", "The conductivity is a mean over directions, for the perfect lattice as it is at 0 K, whether or not that survives to this temperature.", "The force constants were fitted to the forces in 100 randomly displaced supercells, with Born charges found by perturbation theory with r²SCAN.", "The strongest bonds set the cubic forces' share, which says little of a loosely held atom.", "The carriers' medians are weighted by the heat that each mode carries, and that of the free path needn't be the product of the other two. These medians follow whichever modes still carry the heat, so more scattering can raise them.", "Branches are counted from the lowest at each wavevector.", "The phonons' mesh has 567 wavevectors, and a listed mode's share of the heat is that of all its equivalent wavevectors together. The modes nearest Γ also stand for the longer waves that the mesh misses, so their shares, and those of the lowest frequencies, depend on the mesh.", "Tunnelling between branches is in the conductivity, and is left out of the shares of the heat and of the medians.", "Wavevectors q are in the reciprocal axes of the conventional cell.", "The values leave out spin–orbit coupling."], "caution": "Some of these results are doubtful; see the notes after them.", "structure": {"cell": {"a": 6.315, "b": 7.103, "c": 6.705, "beta": 116.1}, "sites": [["Pt", "1a", 0, 0, 0], ["Pt", "1g", 0.5, 0, 0.5], ["Pt", "2j", 0.5, 0.2466, 0], ["Au", "2n", 0.238, 0.5, 0.4244], ["S", "2m", 0.2328, 0, 0.7939], ["S", "2n", 0.2519, 0.5, 0.7857], ["S", "4o", 0.2946, 0.221, 0.2262]], "relaxed_in": "r²SCAN", "starting_structure": "a guess, made by putting other elements into another crystal's structure, and relaxing or resizing it with learned potentials"}, "values": {"conductivity_W_per_m_K": 1.5, "conductivity_by_axis_W_per_m_K": {"a": 1.7, "b": 1.5, "c": 1.3}, "principal_conductivities_W_per_m_K": [1.3, 1.5, 1.8], "isotopically_pure_conductivity_W_per_m_K": 1.5, "conductivity_in_100_nm_grains_W_per_m_K": 1.3, "conductivity_by_axis_within_one_100_nm_grain_W_per_m_K": {"a": 1.5, "b": 1.3, "c": 1.1}, "frequency_below_which_heat_is_carried_in_100_nm_grains_cm-1": {"50%": 120, "90%": 172}, "percent_of_heat_by_the_lowest_three_branches_in_100_nm_grains": 17, "lattice_thermal_diffusivity_mm2_per_s": 0.79, "isochoric_heat_capacity_MJ_per_m3_K": 1.92, "heat_carriers": {"median_free_path_nm": 8.9, "median_speed_km_per_s": 1.4, "median_lifetime_ps": 6.7, "percent_of_heat_capacity_that_carries_half_the_heat": 4.0}, "frequency_below_which_heat_is_carried_cm-1": {"50%": 116, "90%": 168}, "percent_of_heat_by_frequency_cm-1": {"0 to 50": 27, "50 to 100": 12, "100 to 150": 40, "150 to 200": 14, "200 to 250": 0, "250 to 300": 3, "over 300": 3}, "percent_of_heat_by_branch": {"1": 9, "2": 13, "3": 3, "4": 3, "5": 2, "6": 2, "7 to 42": 69}, "modes_that_carry_the_most_heat": [{"branch": 1, "at": "q = (0, 0, 1/9)", "equivalent_wavevectors": 2, "frequency_cm-1": 10, "speed_km_per_s": 1.6, "lifetime_ps": 140, "percent_of_heat": 2.4}, {"branch": 2, "at": "q = (1/9, 0, 0)", "equivalent_wavevectors": 2, "frequency_cm-1": 13, "speed_km_per_s": 2.1, "lifetime_ps": 74, "percent_of_heat": 2.3}, {"branch": 2, "at": "q = (0, 1/7, 0)", "equivalent_wavevectors": 2, "frequency_cm-1": 15, "speed_km_per_s": 2.2, "lifetime_ps": 50, "percent_of_heat": 2.0}, {"branch": 2, "at": "q = (1/9, 1/7, 0)", "equivalent_wavevectors": 4, "frequency_cm-1": 20, "speed_km_per_s": 2.0, "lifetime_ps": 29, "percent_of_heat": 1.6}, {"branch": 1, "at": "q = (1/9, 0, −1/9)", "equivalent_wavevectors": 2, "frequency_cm-1": 13, "speed_km_per_s": 2.1, "lifetime_ps": 42, "percent_of_heat": 1.3}, {"branch": 3, "at": "q = (1/9, 0, 0)", "equivalent_wavevectors": 2, "frequency_cm-1": 24, "speed_km_per_s": 3.2, "lifetime_ps": 14, "percent_of_heat": 1.0}, {"branch": 3, "at": "q = (1/9, 0, −1/9)", "equivalent_wavevectors": 2, "frequency_cm-1": 27, "speed_km_per_s": 3.7, "lifetime_ps": 9.6, "percent_of_heat": 0.9}, {"branch": 1, "at": "q = (0, 1/7, 1/9)", "equivalent_wavevectors": 4, "frequency_cm-1": 16, "speed_km_per_s": 1.7, "lifetime_ps": 23, "percent_of_heat": 0.9}], "heat_capacity_weighted_anharmonic_linewidth_percent_of_frequency": 5.2, "cubic_forces_at_classical_thermal_displacements_percent_of_harmonic": 14, "four_phonon_percent_of_heat_carrying_phonons_scattering": 14, "tunnelling_percent_of_conductivity": 12}, "ground_state": {"method": "r²SCAN", "program": "dft", "energy_above_hull_meV_per_atom": 58, "magnetic_order": "none"}, "notes_on_the_results": {"notes": ["The direction of the lowest principal value lies 3° from c.", "The conductivity would be 20% higher without four-phonon scattering, and unchanged in the relaxation-time approximation.", "Our own correction for the longest sound waves, which phono3py's mesh samples poorly, gives 6% of the conductivity.", "The grains' walls are taken to scatter every phonon. The conductivity in grains includes 0.19 W/(m K) of tunnelling, which was calculated again with the walls' scattering added to the modes' widths. The values by axis within one grain include tunnelling.", "Tunnelling isn't calculated again for the mean values without four-phonon scattering and with one isotope of each element, but is held at 0.19 W/(m K).", "By the fitted force constants, the lowest optical mode at Γ is 37 cm⁻¹, moving the atoms mostly along b, with 99% of its kinetic energy on Au; and the lowest mode of the waves that double the cell, at q = (1/2, 0, 1/2), is 28 cm⁻¹, moving the atoms mostly along b, with 87% of its kinetic energy on Au. Under 40 cm⁻¹ the fit can be off by tens of cm⁻¹, and can hide a weak instability. A mode can be low because its atoms are heavy, so these shares needn't show which atom is held most loosely.", "At 300 K its phonons are strongly damped. Heat then also shifts their frequencies, which is left out, and can change the value by a third or more.", "A separate calculation of its harmonic spectrum, by frozen waves, found no imaginary mode at its own wavevectors.", "The remaining notes are on the crystal's structure and ground state.", "In r²SCAN, a gap as narrow as this crystal's is often half the real one, or less."]}, "run_times": {"this_property": ["Drawing of randomly displaced supercells: 2 s on 4 vCPUs (Intel Xeon).", "r²SCAN single point, 104 runs: from 18 s (42 atoms, 3×3×3 k-mesh) to 3.3 min (70 atoms, 48 k-points) on 16 vCPUs, summing to 1.7 h.", "r²SCAN DFPT permittivity and Born charges with their ground state (14 atoms, 144 k-points, 600-point k-mesh for the density and further k-points of its own for the field's response): 7.6 min on 16 vCPUs (Intel Xeon).", "phono3py and FourPhonon, phonon Boltzmann transport with three-phonon scattering and randomly sampled four-phonon processes, after a fit of force constants to given forces (14 atoms, 567 three-phonon q-points): 5.9 min on 16 vCPUs (Intel Xeon).", "Together these used 31 vCPU-hours."]}}